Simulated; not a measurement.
{"step": "OBO* → BO* + O*", "face": "Ir(111)", "about": "Part of a survey of atoms and small clusters of C, B, Si and P, some with N or O, which a precursor or co-reactant might leave in the thermal atomic layer deposition of Ir on itself. The slab was cut from the crystal at rev-vdW-DF2's lattice (a = 3.859 Å), and is 11.1 Å thick, with its lowest 67% of atoms held. In rev-vdW-DF2's tests of this slab with Cl, CO and an adatom, a finer k-mesh than the energies' moved an energy of adsorption by up to 0.02 eV (1.0%), a wider cell (where the site was the same) by 0.05 eV (2.3%), and more held layers by 0.06 eV (2.9%), where the percentages are of those energies' mean size.", "method": "Plane-wave PAW DFT in our DFT code. rev-vdW-DF2 made the structures and vibrations, from starts that learned potentials proposed, and r²SCAN+rVV10, optB88-vdW and RPBE are single points on those structures. optB88-vdW is close kin to rev-vdW-DF2, so their agreement shows little, and RPBE has no dispersion, so it binds large fragments too weakly. A star marks what is adsorbed. Each fragment is alone in its cell on a clean face, where a film that grows is crowded and rough. Energies are electronic, with no zero-point energy unless they say so. The slab is Ir96, with its lowest 64 atoms held, in a cell of 1.03 nm² by 27.5 Å, with a dipole correction. Its k-mesh is 2×2 shifted for structures and 3×3 shifted for energies, which are extrapolated from a Gaussian smearing of 0.2 eV. Each energy had a search for lower electronic states. rev-vdW-DF2's also tested for a magnet, and the other methods have spin only where it found one. Wavenumbers are with the slab held still, so by the reduced mass the stretch of a bond to one of its atoms is too low, by up to about half where that atom is much the lighter. Reactants and products are each at their lowest found, and apart, from runs that aren't among those timed here. Atoms count as bonded within 1.22 times the sum of their covalent radii plus 0.1 Å, and hollows of different stacking aren't told apart.", "search": "The learned potential PET-MAD began 18 scans and 40 guesses with the bonds half made, and refined the lowest, which it also tried at 24 other places. Another learned potential climbed from 32 copies of the lowest tops. DFT tried 3 of the lowest paths, and a lower one may exist. Moves between sites and conformers are taken to be faster than the step. One calculator jumped between all these structures, which is the likely cause of any warning on its trajectory's energy.", "known_errors": ["Against 15 barriers of small molecules on Ru, Rh, Ir and NiAl, derived from measurements (three are those of functionals that match molecular beams, one of them RPBE), the mean absolute error was 0.41 eV (46% of the mean size) in rev-vdW-DF2, 0.50 (55%) in r²SCAN+rVV10, 0.35 (39%) in optB88-vdW and 0.16 (18%) in RPBE. On average rev-vdW-DF2 put the 7 from the gas 0.56 eV (77%) too low, the 5 splittings on the surface 0.29 eV (31%) too low and the 3 recombinations 0.28 eV (22%) too high. In rev-vdW-DF2, 29 differences between them of over 0.2 eV (0.87 on average) were 58% off, and 86% had the right sign. So rev-vdW-DF2 missed our pass mark (0.2 eV and 25%, with differences under 50% off and 85% right in sign). RPBE met it. Trends between faces are barely tested. No measured case had a halogen, a precursor or a large ligand, or was on Mo or a silicide.", "No measured case had B, Si, P, a bare cluster or a C–C scission, and the error in an energy of formation grows with each atom.", "A random 162 steps were searched again on PET-MAD alone, about three times as hard and from another seed. In rev-vdW-DF2 its top was over 0.1 eV lower (about 14% of a typical barrier) in 24, and that much higher in 11. Only 10 of the lower ones were converged saddles that lead to the products, and those were at most 0.5 eV lower.", "As a test of the program alone, VASP made r²SCAN+rVV10 single points on the same structures for 1099 steps of smaller fragments without spin. Its barriers differed from our DFT code's by a mean 0.004 eV (0.6% of their mean size), and by at most 0.03."], "outcome": "The top is a saddle that was converged on DFT's forces, with a negative curvature along its mode. DFT relaxations from its two sides gave the structures before and after it. Those could stop at 0.05 eV/Å, so either may be a shelf and no true minimum.", "top_above_the_reactants_eV": {"rev-vdW-DF2": 1.52, "r²SCAN+rVV10": 1.57, "optB88-vdW": 1.59, "RPBE": 1.62, "range": "0.10 eV, 6% of their mean size (0.07 eV without RPBE)"}, "reaction_energy_eV": {"rev-vdW-DF2": 0.59, "r²SCAN+rVV10": 0.71, "optB88-vdW": 0.67, "RPBE": 0.55, "range": "0.16 eV, 25% of their mean size (0.12 eV without RPBE)", "signs": "agree"}, "rates": {"about": "By transition-state theory, at kT/h over the highest in free energy of the top and the two sides, with no tunnelling, diffusion or count of equivalent paths. Where two fragments meet, a constant is per site, and is to be multiplied by both coverages. The adsorbate's atoms vibrate harmonically on a rigid slab, with imaginary modes and those under 50 cm⁻¹ raised to that, which understates the entropy of what is loosely bound.", "°C": [200, 300, 400], "forward": {"rev-vdW-DF2_zero_point_change_to_the_top_eV": -0.05, "rev-vdW-DF2_prefactor_over_the_top_at_300_°C_per_s": "3.3e+12", "log10_rate_constant_per_s": {"rev-vdW-DF2": [-3.1, -0.3, 1.6], "r²SCAN+rVV10": [-3.7, -0.8, 1.2], "optB88-vdW": [-3.9, -1.0, 1.0], "RPBE": [-4.2, -1.2, 0.9], "range": [1.1, 0.9, 0.7], "range_without_RPBE": [0.8, 0.7, 0.6]}}, "backward": {"rev-vdW-DF2_zero_point_change_to_the_top_eV": 0.0, "rev-vdW-DF2_prefactor_over_the_top_at_300_°C_per_s": "1.6e+12", "log10_rate_constant_per_s": {"rev-vdW-DF2": [2.4, 4.1, 5.3], "r²SCAN+rVV10": [3.1, 4.7, 5.8], "optB88-vdW": [2.3, 4.0, 5.3], "RPBE": [0.8, 2.8, 4.2], "range": [2.3, 1.9, 1.6], "range_without_RPBE": [0.8, 0.7, 0.5]}}}, "in_rev-vdW-DF2": {"apart": {"OBO*": "O to 1 Ir (×2); B to 2 Ir", "BO*": "B to 3 Ir", "O*": "O to 3 Ir"}, "along_the_path": {"before": {"eV_against_the_top_on_the_structures_mesh": -1.47, "parting_B2–O3_Å": 1.29, "bonded": "O to 1 Ir (×2); B to 2 Ir"}, "top": {"eV_against_the_top_on_the_structures_mesh": 0.0, "parting_B2–O3_Å": 1.88, "bonded": "B to 2 Ir; O to 3 Ir"}, "after": {"eV_against_the_top_on_the_structures_mesh": -0.79, "parting_B2–O3_Å": 2.98, "bonded": "O to 1 Ir; B to 3 Ir; O to 3 Ir"}}, "at_the_top": {"bonds_to_the_slab_Å": {"B2–Ir(s)": [2.01, 2.29], "O3–Ir(s)": [2.08, 2.19, 2.19]}, "own_bonds_Å": {"O1–B2": 1.27, "B2–O3": 1.88}, "bader_charge_e": -0.69, "bader_charges_e": {"O1": -1.32, "B2": 1.48, "O3": -0.84}, "work_function_eV": {"clean": 5.75, "with_it": 6.01}, "d_band_centre_of_the_bonded_atoms_when_clean_eV": -2.13, "largest_move_of_a_slab_atom_Å": 0.15, "wavenumbers_cm-1": "414i 137 156 269 285 297 434 509 1563", "structure_Å": "O1 0.00 0.00 2.36; B2 -0.59 0.89 1.68; O3 -2.45 1.06 1.45; Ir(s) 0.32 -0.46 0.07; Ir(s) -1.04 2.05 0.11; Ir(s) -2.50 -0.46 0.03; Ir(s) -3.86 1.98 0.05"}}, "run_times": ["a search for a fragment's poses with the learned potential PET-MAD (99 atoms): 498 s on 16 vCPUs (Intel Xeon).", "a search for a step's saddles with the learned potential PET-MAD (99 atoms): 1,316 s on 16 vCPUs (AMD EPYC).", "rev-vdW-DF2 search for a saddle and its ends in our DFT code, with the learned potential PET-MAD choosing the steps (99 atoms): 1,779 s on 16 vCPUs (Intel Xeon).", "rev-vdW-DF2 relaxation of a slab in our DFT code (96 atoms): 58 s on 16 vCPUs (AMD EPYC).", "rev-vdW-DF2 single point on a slab in our DFT code, with a search for lower electronic states, 3 runs (96 to 99 atoms): 30 to 462 s each on 16 vCPUs (AMD EPYC).", "r²SCAN+rVV10 single point on a slab in our DFT code, with a search for lower electronic states, 2 runs (96 to 99 atoms): 206 to 310 s each on 16 vCPUs (AMD EPYC).", "optB88-vdW single point on a slab in our DFT code, with a search for lower electronic states, 2 runs (96 to 99 atoms): 52 to 120 s each on 16 vCPUs (AMD EPYC, Intel Xeon).", "RPBE single point on a slab in our DFT code, with a search for lower electronic states, 2 runs (96 to 99 atoms): 39 to 84 s each on 16 vCPUs (AMD EPYC, Intel Xeon).", "searches for saddles and their ends with a learned potential, and not DFT (99 atoms): 6 s on one shared H100.", "rev-vdW-DF2 force constants of an adsorbate by finite differences in our DFT code (99 atoms): 497 s on 16 vCPUs (AMD EPYC)."]}